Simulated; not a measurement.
{"material": "amorphous SiO₂/largely crystalline HfO₂ with an oxide layer of 75% Sc and 25% Y", "family": "dipole layers between amorphous silica and largely crystalline hafnia", "design": {"dopant": "Y", "codopant": "Sc", "share": 75}, "added_cations_1e14_per_cm2": {"Sc": 5.44, "Y": 1.81}, "method": "Learned potentials made this structure. NEP89 quenched the two films, and PET-MAD relaxed them, and then, with every mass set to 25 u, melted the middle of the stack at 5000 K, held it at 3200 K for 4.5 ps, cooled it to 1400 K in 9 ps and then to 100 K, and relaxed it. r²SCAN at 500 eV (PAW, Γ point, dipole correction) then relaxed it for up to 12 steps, towards 0.12 eV/Å. Atoms tagged 0 stayed where the potentials put them, and those tagged 2 moved as one body. The undoped stacks' and crystalline oxides' values were calculated beforehand in the DFT code, with the same PAW files. A threshold shift is the vacuum step of a blank, which is the same stack with a layer of HfO₂, less this stack's.", "check_against_measurements": "This method missed its check: for six elements, differences between mean shifts were 0.32 V off, where 0.25 was allowed and predicting no change gives 0.44. That supports a large change's direction, and not its size. The other quantities are unchecked. Measured with Sc alone, in other stacks: −0.05 V for a whole film of its oxide, with fixed charge taken out (Adachi et al., ECS Transactions 11(4), 157, 2007). Measured with Y alone, in other stacks: −0.14 V for 0.1 nm of its oxide, and −0.22 V for 0.7 nm (Zheng et al., IEEE Transactions on Electron Devices, 2022).", "limits": "There is no silicon channel, gate metal or fixed charge, and the layer was put at the interface by hand. The potentials have no explicit long-range electrostatics. PET-MAD's energies favour large dipoles more than r²SCAN's do, so it probably exaggerates differences between layers. The slab's free faces can set its gap. The melt's height is fixed by an assumed volume for each oxide, which the added thickness mostly repeats.", "note": "This is one small glass. Its step scatters from glass to glass by 0.6 to 1.2 V, depending on the layer, so only the mean of many is a prediction. A state's shares are as the DFT code divides it among the atoms, and another division would give other shares.", "zero_of_the_shifts": "The blank only adds HfO₂ to HfO₂, which should shift nothing, yet its vacuum step lies 0.26 ± 0.05 V from that of the stack with no layer, for an unknown cause. So the zero of these shifts is unsure by about that much, and those from the blank were mostly more negative than the measured ones. This layer's mean shift is negative from the blank and positive from the stack with no layer, so the calculation doesn't show which way it moves a threshold.", "threshold_shift_of_all_cells_V": {"mean": -0.136, "standard_error": 0.066, "cells": 128, "mean_from_the_stack_with_no_layer": 0.129}, "r2SCAN": {"vacuum_step_hafnia_less_silica_eV": -0.241, "slab_gap_eV": 3.223, "highest_filled_state_shares": {"O": 0.95, "Si": 0.0, "Hf": 0.04, "Sc": 0.0, "Y": 0.0}, "lowest_empty_state_shares": {"O": 0.52, "Si": 0.48, "Hf": 0.0, "Sc": 0.0, "Y": 0.0}, "threshold_shift_V": -1.399, "largest_force_left_eV_per_angstrom": 0.055, "dopants": {"Sc": {"effective_coordination_number": 4.78, "oxygen_bond_angstrom": 2.066, "share_of_its_oxygens_on_Si": 0.34, "share_of_its_oxygens_on_Hf": 0.72}, "Y": {"effective_coordination_number": 5.06, "oxygen_bond_angstrom": 2.276, "share_of_its_oxygens_on_Si": 0.55, "share_of_its_oxygens_on_Hf": 0.64}}, "Si_O_Si_bridges": 40, "oxygens_on_one_Si": 15, "O_O_bonds": 0}, "HSE06_on_that_structure": {"vacuum_step_hafnia_less_silica_eV": -0.329, "slab_gap_eV": 4.311}, "structure_from_the_learned_potentials": {"cell_angstrom": [10.5, 10.5, 29.0], "elements": "O O Si O Si O Si O O O O Si O Si O O Si O O O O O O Si O O O O Si O O O Si Si Si O O Si O O Si O Si O O Si Si O O Si O Si Si O Si Si O O O O O O O O O O O Si O O Si Si O O Hf Hf O O O Hf Hf O O O O Hf Hf O Hf O Hf Hf O O O O O O O Hf Hf O O O O O O O O O Hf Hf O O O Hf Hf O O Hf O Hf O O O O Hf O Hf Hf O Hf Hf O O O O O Hf O Hf O O O Sc O Sc O O O Sc O O O Y Sc O O Y O O O Sc Sc", "tags": "00001100111011010101000000110000100001011011001110101111010001100100101011122122111212212221211121221111211112211212122221222111222112221212122111111111111111111111", "positions_angstrom": [[2.664, 7.051, 7.603], [5.564, 3.476, 8.075], [6.219, 0.589, 7.105], [2.446, 10.055, 9.015], [4.716, 2.363, 11.691], [0.084, 4.241, 13.215], [6.163, 3.412, 6.574], [1.375, 8.033, 5.57], [5.283, 6.487, 12.437], [6.72, 6.653, 10.183], [0.642, 9.848, 13.956], [8.824, 4.387, 7.392], [3.401, 2.185, 12.634], [6.21, 9.812, 14.406], [7.292, 1.156, 8.217], [0.412, 6.759, 12.285], [5.41, 6.345, 6.081], [4.115, 7.025, 9.988], [6.736, 7.254, 5.771], [9.752, 0.058, 9.369], [0.376, 8.959, 7.822], [8.032, 5.595, 8.072], [9.531, 3.603, 8.632], [0.558, 3.048, 8.654], [3.46, 4.846, 8.653], [6.916, 9.828, 6.37], [6.031, 2.87, 12.427], [4.992, 0.921, 10.922], [0.179, 8.973, 6.224], [4.008, 6.889, 5.387], [3.392, 2.081, 8.675], [5.607, 4.732, 5.757], [1.188, 5.548, 13.015], [7.649, 8.38, 6.562], [3.836, 6.4, 8.53], [9.908, 4.815, 6.252], [5.872, 1.86, 6.108], [0.832, 0.536, 14.973], [5.21, 6.528, 7.679], [0.705, 8.696, 10.48], [10.149, 3.282, 14.467], [7.77, 8.082, 8.173], [5.403, 7.19, 11.014], [9.336, 6.924, 10.034], [9.162, 8.438, 5.925], [3.307, 0.58, 8.052], [7.96, 6.788, 9.183], [7.499, 5.26, 14.537], [9.728, 7.166, 15.476], [0.934, 4.253, 6.146], [2.208, 4.827, 12.02], [4.21, 3.451, 8.938], [8.216, 0.376, 9.315], [7.552, 10.185, 15.289], [0.809, 9.64, 9.198], [6.021, 10.307, 11.452], [0.987, 2.714, 5.524], [4.453, 3.446, 10.517], [1.383, 4.032, 7.676], [1.86, 5.415, 5.513], [4.829, 0.07, 7.801], [1.026, 2.83, 10.162], [7.449, 0.067, 10.633], [2.594, 0.757, 6.597], [7.766, 3.491, 6.593], [6.296, 0.136, 13.003], [0.278, 0.039, 5.717], [2.464, 6.873, 5.983], [5.557, 8.822, 11.136], [0.528, 1.597, 7.906], [10.089, 7.739, 11.264], [1.073, 1.298, 6.376], [4.789, 8.618, 17.811], [2.437, 3.417, 16.321], [8.74, 5.27, 19.524], [2.5, 8.86, 23.193], [1.03, 8.863, 21.799], [8.664, 2.598, 14.309], [9.001, 8.871, 21.592], [2.502, 1.858, 23.192], [8.749, 8.994, 19.55], [7.827, 0.164, 19.281], [10.121, 7.086, 19.99], [1.355, 0.111, 23.613], [6.284, 2.106, 15.43], [2.501, 5.356, 23.19], [10.418, 3.609, 22.077], [4.723, 5.303, 17.859], [7.755, 5.362, 23.177], [3.799, 7.109, 23.562], [5.164, 7.111, 22.087], [3.694, 1.852, 19.481], [3.798, 0.109, 23.568], [10.301, 0.074, 19.911], [0.764, 2.05, 14.229], [7.603, 7.32, 19.27], [9.001, 1.861, 21.595], [4.88, 3.638, 19.974], [1.033, 5.359, 21.794], [5.162, 0.11, 22.089], [3.435, 5.318, 19.449], [4.708, 2.097, 17.783], [4.758, 0.072, 20.011], [0.063, 1.918, 18.081], [3.747, 8.864, 21.607], [6.968, 7.102, 16.327], [2.441, 0.283, 19.054], [2.336, 7.139, 19.714], [7.623, 3.528, 19.853], [6.276, 8.862, 21.793], [5.165, 3.61, 22.086], [3.177, 5.259, 15.84], [7.847, 2.297, 17.684], [6.279, 1.859, 21.8], [10.146, 3.76, 19.861], [10.42, 7.111, 22.075], [3.617, 8.897, 19.456], [9.052, 7.114, 23.545], [6.608, 0.108, 23.611], [7.754, 8.862, 23.178], [9.004, 5.362, 21.592], [6.029, 6.923, 18.057], [1.354, 3.611, 23.613], [9.05, 0.113, 23.555], [3.751, 1.857, 21.606], [2.088, 5.669, 17.643], [0.767, 0.027, 17.976], [2.11, 8.71, 17.653], [7.756, 1.859, 23.183], [10.416, 0.113, 22.08], [3.799, 3.606, 23.562], [8.115, 1.48, 15.939], [8.925, 1.919, 19.438], [6.279, 5.362, 21.792], [6.609, 3.614, 23.608], [1.357, 7.108, 23.608], [4.872, 7.093, 19.918], [9.049, 3.612, 23.548], [0.831, 7.171, 18.343], [3.75, 5.356, 21.606], [8.584, 5.804, 16.162], [1.032, 1.862, 21.798], [6.61, 7.112, 23.606], [10.056, 8.842, 17.988], [1.687, 2.999, 12.009], [1.844, 5.806, 14.46], [6.564, 3.552, 14.104], [4.124, 7.117, 15.521], [2.127, 0.422, 15.999], [9.062, 8.549, 12.151], [0.91, 3.788, 17.769], [4.748, 4.349, 14.943], [2.411, 3.525, 19.232], [10.032, 0.454, 16.005], [9.202, 8.812, 14.27], [5.834, 6.577, 14.376], [10.063, 4.008, 15.9], [4.808, 10.157, 15.164], [4.037, 2.002, 15.702], [9.972, 5.601, 17.89], [6.614, 8.321, 13.994], [7.38, 5.143, 17.899], [6.222, 3.505, 18.379], [3.596, 8.884, 16.203]]}, "structure_after_r2SCAN": {"cell_angstrom": [10.5, 10.5, 29.0], "elements": "O O Si O Si O Si O O O O Si O Si O O Si O O O O O O Si O O O O Si O O O Si Si Si O O Si O O Si O Si O O Si Si O O Si O Si Si O Si Si O O O O O O O O O O O Si O O Si Si O O Hf Hf O O O Hf Hf O O O O Hf Hf O Hf O Hf Hf O O O O O O O Hf Hf O O O O O O O O O Hf Hf O O O Hf Hf O O Hf O Hf O O O O Hf O Hf Hf O Hf Hf O O O O O Hf O Hf O O O Sc O Sc O O O Sc O O O Y Sc O O Y O O O Sc Sc", "tags": "00001100111011010101000000110000100001011011001110101111010001100100101011122122111212212221211121221111211112211212122221222111222112221212122111111111111111111111", "positions_angstrom": [[2.664, 7.051, 7.603], [5.564, 3.476, 8.075], [6.219, 0.589, 7.105], [2.446, 10.055, 9.015], [4.899, 2.406, 11.653], [0.298, 4.357, 12.958], [6.163, 3.412, 6.574], [1.375, 8.033, 5.57], [5.326, 6.506, 12.355], [6.725, 6.693, 10.146], [0.738, 9.965, 13.67], [8.824, 4.387, 7.392], [3.731, 2.316, 12.795], [6.293, 9.973, 14.257], [7.292, 1.156, 8.217], [0.488, 6.85, 12.179], [5.41, 6.345, 6.081], [4.108, 7.059, 9.962], [6.736, 7.254, 5.771], [9.791, 0.095, 9.362], [0.376, 8.959, 7.822], [8.032, 5.595, 8.072], [9.531, 3.603, 8.632], [0.558, 3.048, 8.654], [3.46, 4.846, 8.653], [6.916, 9.828, 6.37], [6.307, 3.007, 12.054], [5.03, 0.978, 10.83], [0.179, 8.973, 6.224], [4.008, 6.889, 5.387], [3.392, 2.081, 8.675], [5.607, 4.732, 5.757], [1.349, 5.689, 12.859], [7.649, 8.38, 6.562], [3.836, 6.4, 8.53], [9.908, 4.815, 6.252], [5.872, 1.86, 6.108], [0.945, 0.673, 14.663], [5.21, 6.528, 7.679], [0.727, 8.736, 10.452], [10.292, 3.406, 14.178], [7.77, 8.082, 8.173], [5.409, 7.241, 10.959], [9.367, 6.937, 9.988], [9.162, 8.438, 5.925], [3.307, 0.58, 8.052], [7.98, 6.796, 9.172], [7.682, 5.419, 14.264], [9.899, 7.34, 15.299], [0.934, 4.253, 6.146], [2.419, 5.025, 11.867], [4.21, 3.451, 8.938], [8.258, 0.399, 9.288], [7.615, 10.33, 15.164], [0.814, 9.669, 9.18], [6.044, 10.338, 11.363], [0.987, 2.714, 5.524], [4.27, 3.429, 10.549], [1.383, 4.032, 7.676], [1.86, 5.415, 5.513], [4.829, 0.07, 7.801], [1.086, 2.866, 10.144], [7.472, 0.003, 10.557], [2.594, 0.757, 6.597], [7.766, 3.491, 6.593], [6.368, 0.314, 12.862], [0.278, 0.039, 5.717], [2.464, 6.873, 5.983], [5.51, 8.875, 11.081], [0.528, 1.597, 7.906], [10.104, 7.786, 11.202], [1.073, 1.298, 6.376], [4.893, 8.844, 17.499], [2.576, 3.592, 16.018], [8.847, 5.486, 19.218], [2.605, 9.102, 22.862], [1.134, 9.105, 21.469], [8.812, 2.731, 13.99], [9.105, 9.113, 21.262], [2.607, 2.1, 22.862], [8.865, 9.229, 19.218], [7.953, 0.402, 18.907], [10.226, 7.32, 19.658], [1.459, 0.353, 23.283], [6.414, 2.279, 15.058], [2.606, 5.598, 22.86], [10.522, 3.851, 21.747], [4.828, 5.528, 17.525], [7.859, 5.603, 22.846], [3.904, 7.35, 23.232], [5.269, 7.352, 21.756], [3.83, 2.086, 19.144], [3.902, 0.351, 23.237], [10.415, 0.308, 19.585], [0.915, 2.184, 13.934], [7.71, 7.574, 18.939], [9.106, 2.102, 21.264], [4.997, 3.882, 19.646], [1.137, 5.6, 21.464], [5.266, 0.352, 21.759], [3.545, 5.548, 19.142], [4.843, 2.346, 17.452], [4.872, 0.303, 19.678], [0.171, 2.131, 17.744], [3.851, 9.106, 21.276], [7.124, 7.291, 16.025], [2.568, 0.525, 18.712], [2.442, 7.366, 19.404], [7.733, 3.749, 19.54], [6.381, 9.103, 21.463], [5.27, 3.851, 21.756], [3.366, 5.42, 15.636], [7.971, 2.575, 17.342], [6.383, 2.1, 21.47], [10.26, 3.979, 19.537], [10.524, 7.352, 21.745], [3.726, 9.145, 19.133], [9.156, 7.355, 23.214], [6.713, 0.35, 23.281], [7.858, 9.103, 22.848], [9.109, 5.604, 21.261], [6.134, 7.165, 17.745], [1.459, 3.852, 23.283], [9.154, 0.355, 23.225], [3.855, 2.099, 21.276], [2.207, 5.865, 17.366], [0.878, 0.246, 17.669], [2.217, 8.926, 17.371], [7.86, 2.101, 22.852], [10.521, 0.355, 21.749], [3.903, 3.848, 23.232], [8.209, 1.674, 15.647], [9.031, 2.153, 19.108], [6.383, 5.603, 21.462], [6.714, 3.856, 23.277], [1.461, 7.349, 23.278], [4.987, 7.304, 19.586], [9.154, 3.854, 23.218], [0.941, 7.383, 18.03], [3.855, 5.598, 21.276], [8.738, 5.954, 15.902], [1.137, 2.103, 21.467], [6.715, 7.354, 23.276], [10.17, 9.066, 17.663], [2.025, 3.177, 11.862], [1.978, 5.972, 14.299], [6.716, 3.758, 13.778], [4.249, 7.302, 15.297], [2.228, 0.574, 15.689], [9.062, 8.588, 12.071], [1.028, 3.99, 17.474], [4.959, 4.568, 14.707], [2.534, 3.742, 18.914], [10.124, 0.631, 15.671], [9.292, 8.989, 14.154], [5.97, 6.726, 14.234], [10.183, 4.157, 15.596], [4.885, 10.356, 14.962], [4.147, 2.174, 15.327], [10.1, 5.776, 17.598], [6.657, 8.503, 13.773], [7.489, 5.379, 17.604], [6.327, 3.736, 18.048], [3.654, 9.066, 15.91]]}, "run_times": ["melt and quench of 2 cells with the learned potential PET-MAD, 64 runs (164 atoms): 3,015 to 5,520 s each on 4 vCPUs (AMD EPYC, Intel Xeon).", "r²SCAN relaxation, 128 runs (164 atoms): 101 to 997 s each on 16 vCPUs (AMD EPYC, Intel Xeon).", "HSE06 single point, 4 runs (164 atoms): 421 to 898 s each on 16 vCPUs (AMD EPYC, Intel Xeon)."]}